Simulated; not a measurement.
{"formula": "BaSi6N8", "space_group": "Imm2", "property": "point defect", "of": {"defect": "Ba vacancy"}, "method": {"name": "HSE06 supercell at one k-point, with the atoms held where r²SCAN left them after a search in PBEsol, and corrected for its size", "program": "VASP 6.6.1, with our DFT code for the band gap and the permittivities, and pydefect 0.10.1 for the correction", "known_error": "This sort of defect wasn't checked systematically, but donors' levels deeper than 0.1 eV were 0.3 eV from measured ones on average, and anion vacancies' 0.5 eV."}, "notes": ["Charges from +2 to −2 were calculated, in a supercell of 90 atoms whose images lie 9.7 Å apart. There, at one mean-value k-point, away from Γ, VASP relaxed 15 defect structures with PBEsol, and then, with r²SCAN, the best at each charge that the defect held. A relaxation stops, often at its first step in the second functional, once it is predicted to gain under 4 meV more in the first or 8 meV in the second, and that gain is counted. One that runs out of steps may have up to 50 meV left. The size correction (after Kumagai and Oba) uses a static permittivity of 10.2 to 11.1 by axis.", "Each charge's spin was chosen in PBEsol, at a k-point that splits degenerate levels, so a higher one may be the true one.", "The remaining notes are on the crystal's structure and ground state.", "The gap in r²SCAN is typically 20 to 30% too narrow, by our tests."], "caution": "Some of these results are doubtful; see the notes after them.", "structure": {"cell": {"a": 7.938, "b": 9.356, "c": 4.841}, "sites": [["Ba", "2a", 0, 0, 0], ["Si", "4d", 0, 0.3715, 0.4835], ["Si", "8e", 0.2011, 0.3392, 0.9884], ["N", "4c", 0.2154, 0, 0.5445], ["N", "4d", 0, 0.3176, 0.1386], ["N", "8e", 0.1794, 0.2982, 0.6371]], "relaxed_in": "r²SCAN", "starting_structure": "a calculated one from the Materials Project"}, "values": {"host_band_gap_eV": 4.52, "stable_charges": null, "transition_levels": [{"charges": "0/-2", "above_valence_band_eV": null, "below_conduction_band_eV": null}]}, "ground_state": {"method": "r²SCAN", "program": "our DFT code", "energy_above_hull_meV_per_atom": 0, "magnetic_order": "none"}, "notes_on_the_results": {"notes": ["VASP then ran HSE06 on three of the defect's structures and on the perfect cell, with the atoms held. Those are the states that were stable in r²SCAN or might become so, and the hybrid hasn't tested any other charge. The valence-band top is the perfect cell's highest level, moved by r²SCAN's step from its k-point to the true top, and the gap of 4.5 eV is HSE06's by our DFT code.", "The study in r²SCAN has these doubts. A separate search, for the crystal's doping limits, found this defect lower, with a formation energy at the valence-band top of 7.94 eV at a charge of −1. So which charges are stable isn't settled, nor is any level or energy that this undercuts. Two or more of the vacancy's holes can bond the anions around it in many ways, and the search began from few of those. In our tests on cations' vacancies a wider one lowered some states by over 1 eV, and changed the stable charges of 25 of 38, mostly by adding a positive one low in the gap. So at the charges that hold that many holes the energy may be too high, and a stable charge or a level may be missing or wrong. Whether a charge more positive than −1 is stable isn't known, since that turns on an energy that this method can't give. The hybrid ran only on its structures, so a level beside a charge of 0, −1 and −2 isn't settled here either.", "A carrier is widely spread in the hybrid. In so small a cell its exchange with itself and the size correction then make its level too deep, so that isn't settled.", "A charge of +1 isn't counted, since its last carriers are probably the band's own, which only so small a cell holds near the defect.", "As the Fermi level rises through the gap, the defect's charge seems to go from +1 to 0, then −2. (+1/0) isn't settled, and came out 0.45 eV above the valence-band top and 4.07 eV below the conduction-band bottom. (0/−2) isn't settled: at a charge of −1, its hole might trap itself in so polar a crystal, and no distortion that would trap it was calculated. The charge of 0 may not be stable at all, since the state at a charge of −1 may lie lower.", "Counting from the valence-band top, the study from r²SCAN's energies, in the same gap, has (0/−2) unsettled at 0.35 eV. Not all of that study's levels are settled.", "At a charge of 0, with two unpaired electrons and 38% of the atoms' spin on two N, its 10 nearest N (at first 2.79 to 3.24 Å away) move about 0.1 Å outwards. At a charge of +1, with one unpaired electron and 59% of the atoms' spin on three N, its 10 nearest N (at first 2.79 to 3.24 Å away) move about 0.1 Å outwards. At a charge of −2, its 10 nearest N (at first 2.79 to 3.24 Å away) move about 0.05 Å outwards.", "At a charge of +1, HSE06 leaves a force of 1.3 eV/Å, net of any in the perfect cell, on an atom, so that state might gain up to some tenths of an eV by relaxing. At a charge of +1 and 0 a carrier has a wide orbital, which in so small a cell gains up to 0.12 eV too much by exchange with itself, so it may be bound that much less.", "These further numbers aren't settled. By HSE06's own states, at +1, 0 and −2, (0/−2) lies 0.59 eV above the valence-band top. The energy of so spread a hole depends on the cell. At its one k-point, the perfect crystal's highest filled level lies 0.16 eV below the valence-band top, and the hole gains up to 0.12 eV by exchange with itself.", "HSE06 often makes so wide a gap too narrow, by a few tenths of an eV or, in the widest, by over 2 eV, so levels may lie further from one edge or both than is given, and one just inside the true gap may be missed."]}, "run_times": {"this_property": ["Our DFT code, r²SCAN single point (15 atoms, 45 k-points): 5 s on 4 vCPUs (AMD EPYC).", "Our DFT code, HSE06 single point with band energies (15 atoms, 32 k-points, bands at 2 k-points): 37 s on 16 vCPUs (AMD EPYC).", "Our DFT code, r²SCAN single point with band energies (15 atoms, 135 k-points, bands at 4 k-points): 9 s on 4 vCPUs (AMD EPYC).", "Our DFT code, r²SCAN DFPT Γ-point phonons, permittivity and Born charges with their ground state (15 atoms, 45 k-points, further k-points of its own for the field's response): 22 s on 16 vCPUs (AMD EPYC).", "pydefect, finite-size charge corrections, 16 runs: 2 to 4 s each on 4 vCPUs, summing to 45 s.", "Its runs, timed or not, include those on the perfect crystal, and the semilocal search for the defect's structures."]}}